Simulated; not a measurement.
{"material": "P6₃/mcm Hf₅Ge₃(10-10) on P4₂/mnm IrO₂(100)", "family": "joints between two conductors", "design": {"substrate": "IrO2", "film": "Hf5Ge3", "fit": 1}, "method": "One abrupt interface between two stoichiometric slabs in vacuum, at 0 K, with the film strained to the substrate. Indices are on the axes of each space group's standard setting. Each crystal was relaxed beforehand in r²SCAN+rVV10 in VASP. The learned potential PET-MAD ranked its faces and endings, and with D3 chose the arrangement, and but for magnetic metals and some other magnets set the film's thinning and inner displacements and each slab's far face, which DFT holds as they are. r²SCAN+rVV10 in our DFT code (PAW, 480 eV, dipole correction) relaxed up to 6 Å on each side of the interface, and the same atoms of each slab alone, for up to three pairs of endings. The values are those of the pair with the highest work of separation less the cost of its two cuts, which is the potential's less what the bare slabs gain in DFT.", "check_against_measurements": {"summary": "The works were compared with published values for 30 pairs. The 6 pairs of solid elements, whose values rest on estimated surface energies, were 0.27 J/m² off (root mean square), but the 24 of a metal on a carbide, nitride or boride, mostly measured as liquid drops and then raised by 28% (the median by which the solid metals' calculated surface energies exceed their liquids' measured surface tensions), were 1.3 J/m² too high on average, and their differences hardly beat predicting none (1.15 against 1.26 J/m²). The work functions of 41 faces, nearly all of elements, were 0.31 eV off, and 0.11 eV too low on average. Works between other compounds, and the distance, are unchecked. About a fifth of the library was added after this comparison: most of its magnets, ordered alloys and semimetals, every crystal of over 24 atoms, and those with Pr, Nd or a noble gas.", "properties": {"work of separation": {"bar": "missed, with an error in a change of 1.18 J/m², against a bar of 0.45 and 1.44 for predicting no change", "least_change_taken_as_resolved": "1.45 J/m²"}, "contact potential": {"bar": "missed, with an error in a change of 0.41 eV, against a bar of 0.30 and 0.82 for predicting no change", "least_change_taken_as_resolved": "0.45 eV"}}}, "warnings": ["Nothing tests how far the two crystals would react in time, or whether this interface could be grown. Other faces, endings or oxygen contents can give very different values."], "substrate": {"formula": "IrO2", "space_group": "P4_2/mnm", "lattice_lengths_A": [4.47, 4.47, 3.159], "face": "(100)", "cells_in_the_ending": 1, "outer_planes_before_relaxing": "O, Ir at 0.9 Å, O at 1.7 Å, O at 2.2 Å", "on_the_relaxed_bare_face": "each element's outermost atom lies at a depth of 0.0 Å for O and 0.9 Å for Ir", "bare_work_function_eV": 6.18}, "film": {"formula": "Hf5Ge3", "space_group": "P6_3/mcm", "lattice_lengths_A": [7.929, 7.929, 5.502], "face": "(10-10)", "cells_in_the_ending": 1, "outer_planes_before_relaxing": "Hf₂, Hf₂ at 0.6 Å, Ge₂ at 0.9 Å, Ge₂ at 2.5 Å", "on_the_relaxed_bare_face": "each element's outermost atom lies at a depth of 0.0 Å for Hf and 0.5 Å for Ge", "note": "The lattice lengths are the unstrained crystal's, and the bare levels the strained film's.", "bare_work_function_eV": 3.81}, "fit": "1 cell of Hf₅Ge₃(10-10) on 3 of IrO₂(100), with [0001] along [01-1], in 42.4 Å² and 86 atoms; the film is strained by −0.5% and −2.4% in the plane and +1.2% along its normal", "values": {"work_of_separation_J_per_m2": 5.87, "shortest_distance_across_A": 2.03, "contact_potential_eV": -2.38}, "standard_errors": {"work_of_separation_J_per_m2": 0.28, "contact_potential_eV": 0.33, "shortest_distance_across_A": 0.02}, "definitions": {"work_of_separation_J_per_m2": "The energy to part the interface into two relaxed slabs, with the film still strained.", "shortest_distance_across_A": "The shortest distance between an atom of the substrate and one of the film.", "contact_potential_eV": "The film's work function less the substrate's, on the bare faces that join.", "standard_errors": "Rough allowances for tied endings, a field in a slab, charge in r²SCAN's bands or a semimetal's gap on the k-mesh. They aren't statistical, and leave out the method's own error."}, "search": ["the learned potential PET-MAD, with D3's dispersion, relaxed 30 placings of 3 pairs of endings, and has a work of separation of 5.63 J/m² for this one", "IrO₂ ends, before relaxing and in one cell of its face, in O, Ir at 0.9 Å, O at 1.7 Å, O at 2.2 Å", "Hf₅Ge₃ ends, before relaxing and in one cell of its face, in Hf₂, Hf₂ at 0.6 Å, Ge₂ at 0.9 Å, Ge₂ at 2.5 Å"], "other_endings": ["in the same DFT with Hf₅Ge₃ ending in Ge₂, Hf₂ at 0.4 Å, Hf₂ at 0.9 Å, Hf₂Ge₂ at 2.7 Å, which ranks 0.39 J/m² behind: contact potential −1.73 eV and work of separation 5.31 J/m², with a bare work function of 4.46 eV for Hf₅Ge₃ and Hf–O nearest across (its joined cell's furthest atom, of Hf, moved 2.01 Å; less sure, for a rearranged joined cell)", "another pair of endings ties with the first, in this ranking or in the potential's alone, so its values could have come first"], "bonding": "shortest distance across 2.03 Å (Hf–O, the film's atom first); contacts within 1.17 times their covalent radii and 0.7 Å of both atoms' shortest: Hf–O 16.5 per nm² at 2.03–2.34 Å, Hf–Ir 7.1 per nm² at 2.61–2.70 Å", "structure": {"cell_A": [[3.159, 4.47, 0.0], [-6.318, 4.47, 0.0], [0.0, 0.0, 40.32]], "symbols": "O Ir O O Ir O O Ir O O Ir O O Ir O O Ir O O Ir O O Ir O O Ir O O Ir O O Ir O O Ir O O Ir O O Ir O O Ir O O Ir O O Ir O O Ir O Hf Hf Ge Ge Hf Hf Hf Hf Ge Ge Ge Ge Hf Hf Hf Hf Hf Hf Ge Ge Hf Hf Hf Hf Ge Ge Ge Ge Hf Hf Hf Hf", "substrate_atoms": 54, "positions_from_the_learned_potential_A": [[-3.16, 6.13, 6.88], [-1.58, 6.67, 7.88], [-3.16, 7.59, 8.73], [-1.58, 5.36, 9.28], [-3.16, 4.48, 10.13], [-4.74, 3.61, 11.0], [-3.16, 5.85, 11.52], [-1.58, 6.71, 12.38], [-3.16, 7.56, 13.24], [-1.58, 5.32, 13.76], [-3.16, 4.46, 14.62], [-4.74, 3.57, 15.44], [-3.16, 5.81, 16.05], [-1.59, 6.74, 16.87], [-3.18, 7.64, 17.67], [-1.62, 5.57, 18.52], [-3.2, 4.49, 19.2], [-4.75, 3.37, 19.91], [-0.0, 1.66, 6.88], [-4.74, 6.67, 7.88], [-0.0, 3.12, 8.73], [-4.74, 5.36, 9.28], [0.0, 0.01, 10.13], [1.58, 3.61, 11.0], [-0.0, 1.38, 11.52], [1.58, 2.24, 12.38], [0.0, 3.09, 13.24], [-4.74, 5.32, 13.76], [-3.16, 8.93, 14.62], [1.58, 3.58, 15.47], [0.01, 1.34, 16.04], [1.58, 2.24, 16.89], [-0.01, 3.16, 17.66], [-4.74, 5.4, 18.35], [-0.0, 0.09, 19.23], [1.54, 3.59, 20.07], [-0.0, 6.13, 6.88], [-1.58, 2.2, 7.88], [-3.16, 3.12, 8.73], [1.58, 5.36, 9.28], [0.0, 4.48, 10.13], [-1.58, 3.61, 11.0], [-0.0, 5.85, 11.52], [-1.58, 2.24, 12.38], [-3.16, 3.09, 13.24], [1.58, 5.32, 13.76], [-0.0, 4.46, 14.63], [-1.58, 3.57, 15.44], [-0.01, 5.8, 16.05], [-1.57, 2.24, 16.86], [-3.14, 3.13, 17.63], [1.62, 5.48, 18.38], [0.05, 4.6, 19.22], [-1.53, 3.71, 20.14], [-2.41, 2.82, 33.32], [-4.08, 7.36, 33.32], [-0.15, 1.23, 33.44], [-0.01, 4.49, 33.43], [-4.83, 4.53, 31.71], [-1.66, 5.64, 31.7], [-0.09, 2.85, 31.1], [1.5, 5.09, 31.1], [-3.68, 7.07, 30.69], [-2.81, 3.1, 30.68], [0.36, 0.86, 29.17], [-0.53, 4.84, 29.17], [-3.24, 5.09, 28.76], [-1.66, 7.32, 28.76], [1.5, 3.41, 28.21], [-1.67, 2.3, 28.21], [-5.6, 5.08, 26.46], [-0.89, 5.1, 26.46], [-3.33, 3.48, 26.46], [-3.15, 6.7, 26.46], [-1.63, 2.27, 24.82], [1.51, 3.43, 24.71], [-3.19, 5.06, 24.19], [-1.66, 7.34, 24.21], [-0.5, 4.85, 23.63], [0.37, 0.94, 23.77], [-2.79, 2.91, 22.43], [-3.62, 7.07, 22.37], [-0.13, 2.9, 21.44], [1.59, 5.01, 21.64], [-1.63, 5.91, 20.74], [-4.7, 4.68, 21.44]], "relaxed_positions_A": [[-3.16, 6.13, 6.88], [-1.58, 6.67, 7.88], [-3.16, 7.59, 8.73], [-1.58, 5.36, 9.28], [-3.16, 4.48, 10.13], [-4.74, 3.61, 11.0], [-3.16, 5.85, 11.52], [-1.58, 6.71, 12.38], [-3.16, 7.56, 13.24], [-1.58, 5.32, 13.76], [-3.16, 4.47, 14.62], [-4.74, 3.58, 15.42], [-3.16, 5.82, 16.04], [-1.59, 6.74, 16.85], [-3.18, 7.65, 17.64], [-1.63, 5.6, 18.51], [-3.2, 4.51, 19.17], [-4.77, 3.37, 19.87], [-0.0, 1.66, 6.88], [-4.74, 6.67, 7.88], [-0.0, 3.12, 8.73], [-4.74, 5.36, 9.28], [0.0, 0.01, 10.13], [1.58, 3.61, 11.0], [-0.0, 1.38, 11.52], [1.58, 2.24, 12.38], [0.0, 3.09, 13.24], [-4.74, 5.32, 13.76], [-3.16, 8.93, 14.62], [1.58, 3.59, 15.46], [0.01, 1.34, 16.03], [1.57, 2.24, 16.86], [-0.0, 3.17, 17.63], [-4.75, 5.43, 18.35], [-0.01, 0.09, 19.21], [1.53, 3.58, 20.02], [-0.0, 6.13, 6.88], [-1.58, 2.2, 7.88], [-3.16, 3.12, 8.73], [1.58, 5.36, 9.28], [0.0, 4.48, 10.13], [-1.58, 3.61, 11.0], [-0.0, 5.85, 11.52], [-1.58, 2.24, 12.38], [-3.16, 3.09, 13.24], [1.58, 5.32, 13.76], [-0.0, 4.47, 14.62], [-1.58, 3.58, 15.44], [-0.0, 5.81, 16.05], [-1.57, 2.24, 16.85], [-3.14, 3.16, 17.6], [1.63, 5.53, 18.4], [0.05, 4.63, 19.19], [-1.52, 3.68, 20.07], [-2.39, 2.84, 33.31], [-4.06, 7.37, 33.31], [-0.13, 1.25, 33.43], [0.0, 4.5, 33.43], [-4.82, 4.55, 31.7], [-1.64, 5.66, 31.69], [-0.07, 2.87, 31.09], [1.51, 5.1, 31.09], [-3.66, 7.09, 30.68], [-2.79, 3.12, 30.68], [0.37, 0.88, 29.16], [-0.51, 4.86, 29.16], [-3.23, 5.1, 28.75], [-1.64, 7.34, 28.75], [1.52, 3.42, 28.2], [-1.65, 2.31, 28.2], [-5.58, 5.09, 26.45], [-0.87, 5.11, 26.45], [-3.32, 3.49, 26.45], [-3.14, 6.72, 26.45], [-1.61, 2.29, 24.82], [1.52, 3.48, 24.75], [-3.17, 5.07, 24.17], [-1.66, 7.36, 24.19], [-0.47, 4.88, 23.63], [0.38, 0.97, 23.74], [-2.77, 2.94, 22.42], [-3.63, 7.08, 22.37], [-0.11, 2.94, 21.37], [1.6, 5.04, 21.6], [-1.63, 5.93, 20.71], [-4.69, 4.69, 21.41]], "largest_force_eV_per_A": 0.02}, "run_times": ["structure search with the learned potential PET-MAD and D3 (86 atoms): 356 s on 16 vCPUs (AMD EPYC).", "r²SCAN+rVV10 relaxation of a slab in our DFT code, 5 runs (32 to 86 atoms): 53 to 234 s each on 16 vCPUs (Intel Xeon).", "r²SCAN+rVV10 single point of a slab in our DFT code, 5 runs (32 to 86 atoms): 60 to 220 s each on 16 vCPUs (Intel Xeon)."]}